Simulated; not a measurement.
{"formula": "RbAgPaSe3", "space_group": "Cmcm", "property": "electric field gradients and quadrupole couplings", "method": {"name": "r²SCAN+rVV10", "program": "dft", "known_error": "In our tests on 74 crystals, none a known magnet or with a U, 83 quadrupole couplings lay typically 10% from the measured ones, but small ones can be far off, and in four salts with nearly degenerate d orbitals Fe's Mössbauer splittings were mostly 1.6 to 3 times too large."}, "notes": ["The gradients are for atoms at rest. Vzz is the tensor's principal value of largest size. A coupling is the size of eQVzz/h, for the isotope's tabulated quadrupole moment Q (Stone, IAEA, INDC(NDS)-0833, 2021). A site's number counts its element's sites in the structure's order.", "Spin–orbit coupling is left out, which can move the gradients at and beside Pa. In our tests it moved some heavy elements' by next to nothing, and Bi's in Bi₂Se₃ by over half.", "The gradients are those of the magnetic state, whose order, uneven filling of the orbitals or slight distortion can give a site a gradient or an asymmetry that the structure's symmetry forbids. Where it makes a site's atoms differ, the largest is given. An NQR line leaves out the hyperfine field of that order, which would split it.", "The remaining notes are on the crystal's structure and ground state.", "Few compounds of Pa have been made, so a missing competing phase is likelier than usual.", "A partly filled 5f shell has several states in r²SCAN, and a calculation can end in one that is up to 0.1 eV per atom above the lowest, with another gap and another ranking of the magnetic orders.", "r²SCAN puts the filled 5f levels of protactinium too high and the empty ones too low, so the real gap may be much wider than r²SCAN's.", "With spin–orbit coupling a gap in r²SCAN+rVV10 is usually too narrow, so it needn't be nearer the real one than the gap without.", "r²SCAN+rVV10 can choose the wrong magnetic order, or give one to a crystal that really has none."], "caution": "Some of these results are doubtful; see the notes after them.", "values": {"sites": {"Rb": {"Vzz_1e21_V_per_m2": 1.48, "asymmetry": 0.12, "Vzz_axis": "along a", "isotope": "87Rb", "quadrupole_coupling_size_MHz": 4.78, "highest_NQR_line_MHz": 2.4}, "Ag": {"Vzz_1e21_V_per_m2": -2.89, "asymmetry": 0.22}, "Pa": {"Vzz_1e21_V_per_m2": null}, "Se1": {"Vzz_1e21_V_per_m2": -7.18, "asymmetry": 0.83}, "Se2": {"Vzz_1e21_V_per_m2": 11.7, "asymmetry": 0.09}}}, "structure": {"cell": {"a": 4.27, "b": 14.798, "c": 10.933}, "sites": [["Rb", "4c", 0, 0.2539, 0.25], ["Ag", "4c", 0, 0.5414, 0.25], ["Pa", "4a", 0, 0, 0], ["Se", "4c", 0, 0.9344, 0.25], ["Se", "8f", 0, 0.3716, 0.543]], "relaxed_in": "r²SCAN+rVV10", "starting_structure": "a calculated one from the Open Quantum Materials Database"}, "ground_state": {"method": "r²SCAN+rVV10", "program": "dft", "energy_above_hull_meV_per_atom": 0, "magnetic_order": "antiferromagnetic"}, "notes_on_the_results": {"notes": ["In 10²¹ V/m², Vzz comes out as +10.3 (asymmetry 0.97) at Pa. That isn't given as a value, since the f shell may be partly filled, and this calculation can't be relied on for which of its orbitals are filled.", "Where the asymmetry is near 1, Vzz's sign and axis say little.", "The remaining notes are on the crystal's structure and ground state.", "The ground state's moments on protactinium are the spins alone, without the orbital moments that spin–orbit coupling brings. The real moments on protactinium, and their order, may be quite different, or they may vanish.", "The ground state's band edges weren't searched for again with spin–orbit coupling, so its gap with that may be too wide."]}, "run_times": {"this_property": ["r²SCAN+rVV10 single point with electric field gradients (24 atoms, 60 k-points, spin-polarised): 90 s on 16 vCPUs (Intel Xeon)."]}}